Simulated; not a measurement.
{"formula": "K6Si2O7", "space_group": "P2_1/c", "property": "Bader charges", "method": {"name": "r²SCAN, with Bader's analysis of the density", "program": "our DFT code", "known_error": "In our tests on over 100 crystals, our DFT code's and VASP's mean charges of an element differed by 0.01 e in the median, and by about 0.3 e at most, in perchlorates, where our DFT code's match a calculation with all the electrons."}, "notes": ["Sites are numbered by element in the order of the structure's list, and are given only where an element's atoms differ by 0.05 e or more.", "A Bader charge is not an oxidation state: in a salt it's usually smaller, and in an alloy it also counts how the atoms share the space.", "Our own script averages the atoms' charges, and gives any maximum of the density on a bond between two like atoms of a non-metal or metalloid to those atoms.", "The remaining notes are on the crystal's structure and ground state.", "The gap in r²SCAN is typically 20 to 30% too narrow, by our tests."], "structure": {"cell": {"a": 6.436, "b": 8.87, "c": 10.855, "beta": 124.88}, "sites": [["K", "4e", 0.1028, 0.2179, 0.2224], ["K", "4e", 0.2931, 0.5262, 0.0454], ["K", "4e", 0.4708, 0.149, 0.0857], ["Si", "4e", 0.174, 0.636, 0.6263], ["O", "2a", 0, 0, 0], ["O", "4e", 0.0054, 0.2147, 0.4346], ["O", "4e", 0.2391, 0.5818, 0.7878], ["O", "4e", 0.4279, 0.6589, 0.6287]], "relaxed_in": "r²SCAN", "starting_structure": "a measured one from the Crystallography Open Database"}, "values": {"mean_charges_e": {"K": 0.84, "Si": 3.28, "O": -1.66}, "charges_of_unlike_sites_e": {"O1": -1.72, "O2": -1.64, "O3": -1.65, "O4": -1.65}, "mean_basin_volumes_Å3": {"K": 19.7, "Si": 2.9, "O": 18.4}}, "ground_state": {"method": "r²SCAN", "program": "our DFT code", "energy_above_hull_meV_per_atom": 0, "magnetic_order": "none"}, "run_times": {"this_property": ["Our DFT code, r²SCAN single point with Bader charges (30 atoms, 72 k-points): 22 s on 16 vCPUs (AMD EPYC)."]}}